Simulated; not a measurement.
{"formula": "EuSi6", "space_group": "Cmcm", "property": "magnetic moments under pressure", "method": {"name": "r²SCAN, from cells of slightly less and more volume with the shape and atoms relaxed, at 0 K", "program": "dft", "known_error": "In our tests of r²SCAN on three strongly magnetic metals, the net moment's fall with pressure was within 12% of the measured one in two of them, but three times too small in YFe₂, and in 29 crystals whose d ln m/d ln V was 1 or more, another meta-GGA found no magnetic order in half, and typically differed by a factor of two in the rest."}, "notes": ["The remaining notes are on the crystal's structure and ground state.", "r²SCAN puts Eu's filled 4f levels too high, which narrows the gap of a compound of divalent Eu or closes it, and its volume can be 5% too small.", "r²SCAN can choose the wrong magnetic order in a metal."], "caution": "The crystal's structure or ground state is in some doubt; see the notes after the results.", "structure": {"cell": {"a": 4.424, "b": 10.255, "c": 11.62}, "sites": [["Eu", "4c", 0, 0.2225, 0.25], ["Si", "8f", 0, 0.0593, 0.6485], ["Si", "8f", 0, 0.2536, 0.5389], ["Si", "8f", 0, 0.4772, 0.6016]], "relaxed_in": "r²SCAN", "starting_structure": "a calculated one from the Materials Project"}, "values": {"log_moment_slope_with_log_volume": 0.07, "hydrostatic_bulk_modulus_GPa": 82.5}, "ground_state": {"method": "r²SCAN", "program": "dft", "energy_above_hull_meV_per_atom": 146, "magnetic_order": "ferromagnetic", "kind_of_order_is_decided_in_this_method": false}, "notes_on_the_results": {"notes": ["With 2% less and more volume (steps of 0.02 in ln V), and the shape and atoms relaxed, in the same magnetic order, the pressure changes by +1.72 and −1.58 GPa, which is a bulk modulus of 82.5 GPa. Each 1% of volume changes a by 0.19%, b by 0.33% and c by 0.47%.", "The integral of the spin density's size, which is 1.03 μB per atom, changes by −0.13% when squeezed and by +0.16% when stretched, so d ln m/d ln V is 0.07. The net moment changes by −0.015 and +0.017 μB per formula unit.", "The remaining notes are on the crystal's structure and ground state.", "The magnetic order is undecided, since the lowest states are too close to rank with confidence."]}, "run_times": {"this_property": ["r²SCAN relaxation in a fixed cell, 8 runs (14 atoms, 384 k-points, spin-polarised): from 19 s (1 step) to 67 s (5 steps) on 16 vCPUs, summing to 5.5 min."]}}